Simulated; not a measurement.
{"formula": "BaCaTe2", "space_group": "R3m", "property": "band gap", "method": {"name": "HSE06, without phonons or spin–orbit coupling, but for the values that name the coupling", "program": "dft", "known_error": "In our tests on 150 semiconductors to which it gave 1 to 4 eV, HSE06 missed the measured gap by 0.3 eV on average, and was up to about 1 eV too narrow in ionic ones."}, "notes": ["The change that spin–orbit coupling makes to the gap is from HSE06 made self-consistent with it.", "In our tests on 16 gaps under 4 eV, HSE06 with the coupling was 0.2 eV narrower than measured on average, and it can be 1 eV narrower in an ionic crystal.", "Coordinates of k are in the reciprocal axes of the conventional cell."], "caution": "The crystal's structure or ground state is in some doubt; see the notes after the results.", "structure": {"cell": {"a": 4.621, "c": 24.17}, "sites": [["Ba", "3a", 0, 0, 0], ["Ca", "3a", 0, 0, 0.1692], ["Te", "3a", 0, 0, 0.5757], ["Te", "3a", 0, 0, 0.7603]], "relaxed_in": "r²SCAN+rVV10", "starting_structure": "a calculated one from the Alexandria database"}, "values": {"band_gap_eV": 2.28, "gap_type": "indirect", "valence_top_at": "Γ", "conduction_bottom_at": "zone-boundary point k = (0, 0.5, 1)", "least_direct_gap_eV": 2.8, "least_direct_gap_at": "Γ", "band_gap_with_spin_orbit_eV": 2.08, "least_direct_gap_with_spin_orbit_eV": 2.61}, "ground_state": {"method": "r²SCAN+rVV10", "program": "dft", "energy_above_hull_meV_per_atom": 80, "band_gap_eV": 1.85, "band_gap_with_spin_orbit_eV": 1.69, "magnetic_order": "none"}, "notes_on_the_results": {"notes": ["The remaining notes are on the crystal's structure and ground state.", "Another structure of this formula, one from Alexandria in space group R-3m, lies 55 meV per atom below the crystal."]}, "run_times": {"this_property": ["HSE06 single point with band energies (4 atoms, 64 k-points, bands at 2 k-points): 14 s on 16 vCPUs (Intel Xeon).", "HSE06 single point (4 atoms, 36 k-points): 3 s on 16 vCPUs (AMD EPYC).", "HSE06+SOC single point (4 atoms, 36 k-points): 13 s on 16 vCPUs (AMD EPYC).", "Together these used 8.0 vCPU-minutes."]}}